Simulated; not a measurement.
{"formula": "Y3C5", "space_group": "P4/mmm", "property": "Bader charges", "method": {"name": "r²SCAN, with Bader's analysis of the density", "program": "our DFT code", "known_error": "In our tests on over 100 crystals, our DFT code's and VASP's mean charges of an element differed by 0.01 e in the median, and by about 0.3 e at most, in perchlorates, where our DFT code's match a calculation with all the electrons."}, "notes": ["Sites are numbered by element in the order of the structure's list, and are given only where an element's atoms differ by 0.05 e or more.", "A Bader charge is not an oxidation state: in a salt it's usually smaller, and in an alloy it also counts how the atoms share the space.", "Our own script averages the atoms' charges, and gives any maximum of the density on a bond between two like atoms of a non-metal or metalloid to those atoms.", "Electrons between the atoms, as in an electride, count as an atom's unless the density has a maximum there."], "structure": {"cell": {"a": 3.505, "c": 9.741}, "sites": [["Y", "1a", 0, 0, 0], ["Y", "2h", 0.5, 0.5, 0.3033], ["C", "1b", 0, 0, 0.5], ["C", "2g", 0, 0, 0.3626], ["C", "2h", 0.5, 0.5, 0.07]], "relaxed_in": "r²SCAN", "starting_structure": "a calculated one from the Alexandria database"}, "values": {"mean_charges_e": {"Y": 1.86, "C": -1.12}, "charges_of_unlike_sites_e": {"C1": -0.98, "C2": -0.94, "C3": -1.36}, "mean_basin_volumes_Å3": {"Y": 14.9, "C": 15.0}}, "ground_state": {"method": "r²SCAN", "program": "our DFT code", "energy_above_hull_meV_per_atom": 93, "magnetic_order": "none"}, "run_times": {"this_property": ["Our DFT code, r²SCAN single point with Bader charges (8 atoms, 726 k-points): 10 s on 4 vCPUs (AMD EPYC)."]}}